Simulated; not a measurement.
{"conductor": "Mo (bcc)", "grain_boundary": "asymmetric 35.4° boundary (1 -4 1)/(-11 -4 5) (Σ27)", "guest": "O", "series": ["One O atom in each repeat of the asymmetric 35.4° boundary (1 -4 1)/(-11 -4 5) (Σ27) of Mo (bcc)"], "method_of_the_energies": "Plane-wave PAW DFT in our DFT code, at 0 K, without vibrations or spin–orbit coupling. The periodic cell has 250 atoms, and two boundaries about 16 Å apart, which an inversion makes alike. r²SCAN relaxed its atoms (to 0.015 eV/Å, on a coarser mesh, and without the program's test for saddles) and its third vector. The energies are single points on a mesh of 16 k-points in the whole zone, in a single layer along the normal, with a Gaussian smearing of 0.15 eV extrapolated to none, and with the search for lower electronic states on. Those in PBEsol and RPBE are on r²SCAN's structures, scaled evenly to each method's own bulk volume. The plane waves fade out smoothly around 540 eV in r²SCAN, 510 eV in PBEsol and 510 eV in RPBE. The segregation energy is the cost of moving the guest to the boundary from the perfect crystal, so a negative one favours the boundary. In the perfect crystal the guest has the lowest of 3 forms that r²SCAN relaxed, in holes that a learned potential proposed or in an atom's place. That cell is fixed, and has 144 sites and 64 k-points. Any of the host's atoms that are gained or lost count at the bulk's energy. The clean boundary has the same cutoffs and k-points.", "method_of_the_resistance": "Landauer transmission at zero bias between two semi-infinite perfect crystals, from plane-wave PAW DFT in our DFT code, in r²SCAN, PBEsol and LAK (the meta-GGA of Lebeda, Aschebrock and Kümmel), all on one structure. The junction's potential comes from a slab of 367 atoms, with about 15 Å or more of each crystal, k-points that span 38 Å or more, a Gaussian smearing of 0.1 eV and no search for lower electronic states. Each crystal's potential comes from a bulk run of its own. The plane waves fade out smoothly around 540 eV in r²SCAN, 510 eV in PBEsol and 570 eV in LAK. The conductance per area, G, is averaged over the electrons' energies at 300 K, with the atoms at rest, and is summed over 42 inequivalent k-points in r²SCAN, on a fixed mesh of 10×8. With G₁ and G₂ the perfect crystals' ballistic conductances, the specific resistance is 1/G − (1/G₁ + 1/G₂)/2, a formula that takes the arriving electrons' directions to be randomised. 1 fΩ m² is 10⁻¹⁵ Ω m². The junction is one boundary of the periodic cell, cut midway to the next on each side, and not relaxed again. The program's second, refined self-consistent run was left out.", "structure_found_by": "The clean boundary is the lowest that r²SCAN relaxed after a search on learned potentials. The learned potential PET-MAD relaxed one O atom in each of 211 of the boundary's holes, which gave 87 unlike sites that lie within 4 Å of its plane and beside a disturbed atom. This series takes that potential's three lowest, and others spread evenly over its ranks. This one was number 46 from the lowest, and r²SCAN relaxed it, with no annealing. The guests repeat with the cell.", "tests": "For three lone O and C atoms at such boundaries in Ru and Cu, finer meshes at the boundary changed the segregation energy by at most 0.025 eV (2.5%). A finer sum over k-points, with 15 Å of each crystal in place of 11, changed the added resistance by at most 3% of itself. Thicker grains weren't tested with a guest. Without one, grains about 1.7 times as thick changed the resistance by 7% in MoSi2, by 4% in Cu and by under 2% in seven other conductors. On 15 ordered grain boundaries in 11 conductors, 25 Å of each crystal in the slab changed the resistance by at most 0.5%. As a second code, SIESTA with TBtrans repeated 21 of our smaller general boundaries and faults in PBEsol, on the same structures and by the same formula. Of those, 9 had guests, and all were drawn at random. Our DFT code's whole resistance differed from SIESTA's by a median 0.9%, and by at most 19%.", "lab_check": "We found no usable measurement of what a known amount of an impurity adds to a boundary's resistance. On elemental metals' clean boundaries this method missed its lab check, as in earlier studies, since real polycrystals resisted up to several times as much. These energies haven't been compared with measurements.", "geometry": {"chosen": "At random, from the boundaries with unlike planes on the two sides that fit a small periodic cell, are turned by over 15° and lie over 10° from a symmetric one, leaving out those near Σ3 to Σ11. It stands for a general boundary, but isn't a draw from a real film's.", "lower grain": {"plane": "(1 -4 1)", "along_x": "[-1 -1 -3]"}, "upper grain": {"plane": "(-11 -4 5)", "along_x": "[-1 -1 -3]"}, "disorientation_deg": 35.4, "that_smallest_equivalent_rotation's_axis_from_the_boundary's_normal_deg": 18, "sigma": 27, "largest_strain_of_either_grain_in_the_plane_percent": 0.0, "r²SCAN_lattice_constants_A": [3.151, 3.151, 3.151]}, "doubts": ["Some of these results are doubtful; see the notes after them."], "guests_per_nm2": 0.79, "segregation_energy_eV": {"r²SCAN": -1.68, "PBEsol": -1.72, "RPBE": -1.62}, "resistance": {"r²SCAN": {"specific_resistance_fOhm_m2": 0.997, "conductance_per_fOhm_m2": 0.5503, "perfect_crystal's_ballistic_conductance_per_fOhm_m2": {"lower grain": 1.23, "upper grain": 1.21}, "percent_of_channels_reflected": {"lower grain": 55.2, "upper grain": 54.5}, "percent_that_must_reflect_for_want_of_a_channel_at_the_same_wavevector_of_this_cell": {"lower grain": 3.0, "upper grain": 2.0}, "change_in_the_resistance_on_every_other_k_point_percent": -0.3}, "PBEsol": {"specific_resistance_fOhm_m2": 0.955, "conductance_per_fOhm_m2": 0.5717, "perfect_crystal's_ballistic_conductance_per_fOhm_m2": {"lower grain": 1.27, "upper grain": 1.25}, "percent_of_channels_reflected": {"lower grain": 54.9, "upper grain": 54.3}, "percent_that_must_reflect_for_want_of_a_channel_at_the_same_wavevector_of_this_cell": {"lower grain": 3.0, "upper grain": 2.0}, "change_in_the_resistance_on_every_other_k_point_percent": 0.1}, "LAK": {"specific_resistance_fOhm_m2": 1.05, "conductance_per_fOhm_m2": 0.5252, "perfect_crystal's_ballistic_conductance_per_fOhm_m2": {"lower grain": 1.19, "upper grain": 1.16}, "percent_of_channels_reflected": {"lower grain": 55.7, "upper grain": 54.9}, "percent_that_must_reflect_for_want_of_a_channel_at_the_same_wavevector_of_this_cell": {"lower grain": 4.0, "upper grain": 2.0}, "change_in_the_resistance_on_every_other_k_point_percent": -0.5}}, "its_range_across_methods_as_percent_of_their_mean": 9.8, "resistivity_that_one_such_boundary_across_a_line_every_10_nm_would_add_uOhm_cm": {"r²SCAN": 9.97, "PBEsol": 9.55, "LAK": 10.5}, "the_clean_boundary": {"r²SCAN_energy_J_m2": 2.17, "specific_resistance_fOhm_m2": {"r²SCAN": 0.944, "PBEsol": 0.908, "LAK": 0.996}}, "added_resistance": {"fOhm_m2": {"r²SCAN": 0.053, "PBEsol": 0.047, "LAK": 0.057}, "as_percent_of_the_clean": {"r²SCAN": 5.6, "PBEsol": 5.2, "LAK": 5.7}, "agreement": "Every method has the resistance rise.", "fOhm_m2_on_every_other_k_point": {"r²SCAN": 0.051, "PBEsol": 0.046, "LAK": 0.057}}, "the_boundary": {"about": "In r²SCAN, against the perfect crystal with as many atoms. An atom is disturbed if its dozen or so nearest neighbours lie, as a root mean square, over 0.27 Å from their places on either side. Those counts, the distances and the holes are of the host's atoms alone. A guest's neighbours reach to 1.25 times its shortest bond to another element, allowing for the atoms' sizes.", "guests": [{"height_over_the_boundary's_plane_A": 1.4, "neighbours_A": [["Mo", 2.07], ["Mo", 2.09], ["Mo", 2.14], ["Mo", 2.21], ["Mo", 2.33]], "Voronoi_volume_A3": 11.6, "Bader_charge_e": -1.24}], "the_guest_in_the_bulk": {"sort": "an added atom", "neighbours_A": [["Mo", 1.94], ["Mo", 1.94], ["Mo", 2.12], ["Mo", 2.2], ["Mo", 2.28], ["Mo", 2.42]], "Voronoi_volume_A3": 9.8, "Bader_charge_e": -1.28}, "farthest_that_a_host_atom_moved_A": 1.35, "with_the_guests": {"repeat's_area_A2": 126.3, "excess_volume_A3_per_A2": 0.27, "disturbed_atoms_per_nm2": 34.0, "thickness_of_their_layer_A": 6.3, "change_in_pairs_within_3.8_A_per_nm2": {"Mo–Mo": -11.9}, "shortest_distances_A": {"Mo–Mo": {"here": 2.39, "in_the_bulk": 2.73}}, "roomiest_hole's_distance_to_its_atoms_A": {"here": 2.23, "in_the_bulk": 1.76}}, "clean": {"repeat's_area_A2": 126.3, "excess_volume_A3_per_A2": 0.23, "disturbed_atoms_per_nm2": 28.5, "thickness_of_their_layer_A": 4.8, "change_in_pairs_within_3.8_A_per_nm2": {"Mo–Mo": -9.5}, "shortest_distances_A": {"Mo–Mo": {"here": 2.41, "in_the_bulk": 2.73}}, "roomiest_hole's_distance_to_its_atoms_A": {"here": 2.3, "in_the_bulk": 1.76}}}, "structure": {"repeat_in_the_plane_A": [[10.4499, 0.0, 0.0], [0.475, 12.0915, 0.0]], "lower_crystal": {"fills_the_heights_below_A": 0.0, "vectors_A": [[-1.9, -4.0305, 0.0], [5.225, 0.0, 0.0], [-2.85, -1.1196, 0.7426]], "atoms_A": [["Mo", 2.612, 8.621, -0.371]]}, "atoms_between_A": [["Mo", 8.305, 3.489, 0.323], ["Mo", 3.084, 3.486, 0.333], ["Mo", 6.885, 11.529, 0.374], ["Mo", 1.662, 11.528, 0.378], ["Mo", 10.21, 7.491, 0.386], ["Mo", 4.991, 7.489, 0.396], ["Mo", 0.233, 2.37, 1.069], ["Mo", 5.459, 2.368, 1.074], ["Mo", 7.356, 6.377, 1.135], ["Mo", 9.261, 10.391, 1.138], ["Mo", 2.138, 6.38, 1.139], ["Mo", 4.042, 10.393, 1.143], ["Mo", 7.834, 1.239, 1.808], ["Mo", 2.611, 1.243, 1.81], ["Mo", 9.73, 5.27, 1.856], ["Mo", 4.504, 5.267, 1.872], ["Mo", 1.186, 9.271, 1.894], ["Mo", 6.412, 9.269, 1.9], ["Mo", 10.216, 0.106, 2.564], ["Mo", 4.993, 0.101, 2.578], ["Mo", 6.876, 4.162, 2.588], ["Mo", 1.66, 4.165, 2.604], ["Mo", 8.784, 8.154, 2.664], ["Mo", 3.566, 8.15, 2.674], ["Mo", 9.244, 3.053, 3.269], ["Mo", 4.015, 3.054, 3.295], ["Mo", 2.614, 11.069, 3.319], ["Mo", 7.832, 11.067, 3.33], ["Mo", 0.704, 7.047, 3.39], ["Mo", 5.926, 7.044, 3.407], ["Mo", 1.176, 1.925, 3.966], ["Mo", 6.401, 1.921, 3.987], ["Mo", 10.217, 9.942, 4.092], ["Mo", 4.995, 9.946, 4.123], ["Mo", 8.295, 5.932, 4.141], ["Mo", 3.08, 5.939, 4.159], ["Mo", 3.569, 0.789, 4.693], ["Mo", 8.783, 0.788, 4.701], ["Mo", 0.2, 4.86, 4.843], ["Mo", 5.418, 4.827, 4.87], ["Mo", 2.125, 8.829, 4.88], ["Mo", 7.363, 8.818, 4.901], ["Mo", 1.211, 11.759, 5.49], ["Mo", 6.458, 11.763, 5.53], ["Mo", 7.808, 3.769, 5.543], ["Mo", 2.541, 3.814, 5.654], ["Mo", 9.732, 7.677, 5.693], ["Mo", 4.523, 7.705, 5.708], ["Mo", 10.144, 2.634, 6.121], ["Mo", 4.868, 2.578, 6.165], ["Mo", 3.565, 10.655, 6.263], ["Mo", 8.803, 10.63, 6.267], ["Mo", 6.783, 6.479, 6.422], ["Mo", 1.545, 6.552, 6.433], ["Mo", 2.176, 1.575, 6.738], ["Mo", 7.449, 1.609, 6.769], ["Mo", 0.719, 9.606, 7.081], ["Mo", 6.044, 9.609, 7.13], ["Mo", 3.996, 5.418, 7.332], ["Mo", 9.856, 0.368, 7.557], ["Mo", 4.566, 0.343, 7.57], ["Mo", 9.583, 5.168, 7.679], ["Mo", 2.946, 8.174, 7.772], ["Mo", 8.257, 7.99, 7.793], ["Mo", 6.072, 3.906, 7.82], ["Mo", 0.53, 2.94, 8.479], ["Mo", 7.113, 0.107, 8.603], ["Mo", 1.877, 0.244, 8.722], ["Mo", 5.356, 7.859, 8.934], ["Mo", 10.64, 7.837, 8.96], ["Mo", 9.132, 10.23, 8.998], ["Mo", 3.945, 10.272, 9.018], ["Mo", 1.604, 5.594, 9.082], ["Mo", 3.021, 3.311, 9.135], ["Mo", 6.906, 5.756, 9.244], ["O", 6.191, 2.486, 9.417], ["Mo", 8.258, 3.272, 9.463], ["Mo", 4.404, 1.077, 9.937], ["Mo", 9.588, 0.988, 9.972], ["Mo", 1.043, 10.69, 10.102], ["Mo", 6.254, 10.696, 10.113], ["Mo", 2.495, 8.426, 10.358], ["Mo", 7.709, 8.445, 10.364], ["Mo", 3.944, 6.128, 10.368], ["Mo", 9.204, 6.157, 10.432], ["Mo", 5.35, 3.879, 10.703], ["Mo", 0.141, 3.863, 10.781], ["Mo", 1.561, 1.521, 11.057], ["Mo", 6.82, 1.465, 11.133], ["Mo", 3.432, 11.285, 11.382], ["Mo", 8.656, 11.261, 11.396], ["Mo", 4.875, 8.936, 11.575], ["Mo", 10.107, 8.937, 11.58], ["Mo", 1.098, 6.643, 11.739], ["Mo", 6.293, 6.647, 11.743], ["Mo", 2.537, 4.353, 11.908], ["Mo", 7.741, 4.356, 11.966], ["Mo", 3.929, 2.064, 12.269], ["Mo", 9.159, 2.05, 12.303], ["Mo", 5.814, 11.791, 12.569], ["Mo", 0.594, 11.784, 12.576], ["Mo", 7.241, 9.47, 12.812], ["Mo", 2.024, 9.473, 12.814], ["Mo", 3.456, 7.157, 12.993], ["Mo", 8.687, 7.16, 13.001], ["Mo", 4.88, 4.893, 13.208], ["Mo", 10.12, 4.882, 13.217], ["Mo", 6.3, 2.568, 13.483], ["Mo", 1.089, 2.562, 13.496], ["Mo", 2.501, 0.241, 13.79], ["Mo", 7.73, 0.224, 13.812], ["Mo", 4.398, 9.988, 14.05], ["Mo", 9.63, 9.987, 14.051], ["Mo", 5.831, 7.69, 14.267], ["Mo", 0.613, 7.688, 14.267], ["Mo", 2.035, 5.39, 14.467], ["Mo", 7.257, 5.39, 14.468], ["Mo", 3.455, 3.092, 14.717], ["Mo", 8.678, 3.094, 14.723], ["Mo", 4.873, 0.755, 15.007], ["Mo", 10.109, 0.754, 15.013], ["Mo", 1.56, 10.525, 15.279], ["Mo", 6.776, 10.527, 15.284], ["Mo", 8.203, 8.211, 15.512], ["Mo", 2.98, 8.213, 15.516]], "upper_crystal": {"fills_the_heights_above_A": 15.62, "vectors_A": [[-5.225, 0.0, 0.0], [-0.475, -12.0915, 0.0], [1.425, -2.3138, 0.2475]], "atoms_A": [["Mo", 2.981, 8.222, 15.497]]}}, "notes_on_the_results": {"doubts": ["The host has changed its form, which the added resistance includes. With the guests taken out again, r²SCAN relaxes it to 0.20 eV a repeat above the clean form, where it has 0.975 fΩ m² against the clean form's 0.944."]}, "run_times": ["relaxations of the guest in the boundary's holes, on the learned potential PET-MAD (250 atoms): 945 s on 32 vCPUs (AMD EPYC).", "r²SCAN relaxation of the boundary with its guest, in our DFT code (250 atoms): 37 s on one H200.", "r²SCAN single points of the grains' perfect crystals, in our DFT code, 2 runs (1 atoms): 8 to 16 s each on one H200.", "r²SCAN relaxation of the clean boundary, in our DFT code (248 atoms): 13 s on one H200.", "relaxations of the guest in the perfect crystal's holes, on the learned potential PET-MAD (145 atoms): 72 s on 32 vCPUs (AMD EPYC).", "r²SCAN relaxation of the guest in the perfect crystal, in our DFT code, 3 runs (144 to 145 atoms): 22 to 33 s each on one H200.", "r²SCAN single point of the perfect supercell, in our DFT code, 2 runs (144 atoms): 8 to 79 s each on one H200.", "r²SCAN single point of the guest in the perfect crystal, in our DFT code (145 atoms): 90 s on one H200.", "PBEsol relaxation of the bulk, in our DFT code (1 atoms): 7 s on 16 vCPUs (AMD EPYC).", "PBEsol single point of the guest in the perfect crystal, in our DFT code (145 atoms): 57 s on one H200.", "PBEsol single point of the perfect supercell, in our DFT code (144 atoms): 38 s on one H200.", "RPBE relaxation of the bulk, in our DFT code (1 atoms): 9 s on 16 vCPUs (AMD EPYC).", "RPBE single point of the guest in the perfect crystal, in our DFT code (145 atoms): 58 s on one H200.", "RPBE single point of the perfect supercell, in our DFT code (144 atoms): 38 s on one H200.", "r²SCAN single point of the bicrystal with its guests, in our DFT code (250 atoms): 182 s on one H200.", "PBEsol single point of the bicrystal with its guests, in our DFT code (250 atoms): 91 s on one H200.", "PBEsol single points of the grains' perfect crystals, in our DFT code (1 atoms): 12 s on one H200.", "RPBE single point of the bicrystal with its guests, in our DFT code (250 atoms): 92 s on one H200.", "RPBE single points of the grains' perfect crystals, in our DFT code (1 atoms): 26 s on one H200.", "r²SCAN single point of the bicrystal, in our DFT code (248 atoms): 186 s on one H200.", "PBEsol single point of the bicrystal, in our DFT code (248 atoms): 91 s on one H200.", "RPBE single point of the bicrystal, in our DFT code (248 atoms): 102 s on one H200.", "r²SCAN transmission in our DFT code, 3 runs (366 to 367 atoms): 336 to 357 s each on one H200.", "PBEsol transmission in our DFT code, 2 runs (366 to 367 atoms): 303 to 330 s each on one H200.", "LAK transmission in our DFT code, 2 runs (366 to 367 atoms): 380 to 398 s each on one H200.", "r²SCAN relaxation of the boundary with its guests taken out again, in our DFT code (248 atoms): 34 s on one H200."]}